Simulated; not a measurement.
{"formula": "LiTl2GaF6", "space_group": "Fm-3m", "property": "electric field gradients and quadrupole couplings", "method": {"name": "r²SCAN", "program": "dft", "known_error": "In our tests on 74 crystals, 83 quadrupole couplings of various elements lay typically 10% from the measured ones, and within 25% four times in five, though small ones can be far off."}, "notes": ["The gradients are for atoms at rest. Vzz is the tensor's principal value of largest size.", "Spin–orbit coupling is left out, which can move the gradients at and beside Tl. In our tests it moved some heavy elements' by next to nothing, and Bi's in Bi₂Se₃ by over half.", "The remaining notes are on the crystal's structure and ground state.", "Without spin–orbit coupling, the gap in r²SCAN of a halide of Tl or Pb is typically about 10% too narrow.", "With spin–orbit coupling a gap in r²SCAN is usually too narrow, so it needn't be nearer the real one than the gap without."], "caution": "The crystal's structure or ground state is in some doubt; see the notes after the results.", "values": {"sites": {"Li": {"Vzz_1e21_V_per_m2": 0.0}, "Tl": {"Vzz_1e21_V_per_m2": 0.0}, "Ga": {"Vzz_1e21_V_per_m2": 0.0}, "F": {"Vzz_1e21_V_per_m2": 9.11, "asymmetry": 0.0, "Vzz_axis": "along ⟨100⟩ (towards a neighbouring Ga)"}}}, "structure": {"cell": {"a": 8.207}, "sites": [["Li", "4a", 0, 0, 0], ["Tl", "8c", 0.25, 0.25, 0.25], ["Ga", "4b", 0.5, 0.5, 0.5], ["F", "24e", 0.2665, 0, 0]], "relaxed_in": "r²SCAN", "starting_structure": "a calculated one from the Materials Project"}, "ground_state": {"method": "r²SCAN", "program": "dft", "energy_above_hull_meV_per_atom": 10, "magnetic_order": "none"}, "notes_on_the_results": {"notes": ["Among the atoms of F, Vzz lies along 3 different directions.", "By Löwdin's projections, F's p orbital along the axis of Vzz holds 1.82 electrons, and the two across it 1.91 each on average. These counts move charge from anions to cations, so they compare only between sites with like neighbours, and to about 0.03 electron. In our tests an imbalance of under 0.2 electron followed the gradient poorly.", "The remaining notes are on the crystal's structure and ground state.", "The crystal lies 10 meV per atom above another structure of this formula, one from our own calculations in space group R-3m."]}, "run_times": {"this_property": ["r²SCAN single point with electric field gradients (10 atoms, 7×7×7 k-mesh): 4 s on 4 vCPUs (AMD EPYC).", "r²SCAN single point (10 atoms, 7×7×7 k-mesh): 6 s on 4 vCPUs (Intel Xeon).", "Together these used 40 vCPU-seconds."]}}